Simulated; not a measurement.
{"what": "One O atom of 25 eV hits a rearranged form of amorphous Si₃N₄ with NH₂ and NH, along the normal, as an ion from a plasma would", "aimed_at": "a point 0.1 Å from the highest Si atom", "series": "Other records change one of the energy, the projectile, the angle, the aim and the surface.", "method": "Born–Oppenheimer dynamics on r²SCAN forces from plane-wave PAW DFT in VASP, at a cutoff of 400 eV, with the PAW files Si_GW, N_GW_new, H_GW and O_GW_new, the Γ point, Gaussian smearing of 0.08 eV and no dipole correction. Our script moved the atoms by velocity Verlet, with a varying time step. The slab was relaxed in r²SCAN, to forces of 0.04 eV/Å, and starts at rest, with no thermal or zero-point motion. The O arrives as a neutral atom with 25 eV far from the surface, and stands for an ion that has been neutralised on its way in. It starts spin-polarised, and the total spin is free to change. A lower spin is tried as it nears an atom, and is taken once it's the lower state, with the difference going into the projectile's motion. The atoms at the slab's back are on weak springs, with friction and a mass of at least 16 daltons, so that they take up the shock as a deep solid would. Atoms over 6.1 Å to the side of the first contact have a weaker friction, which takes up what would have spread sideways, unless the projectile has touched them or they're off their sites. Spin-polarised states are tried as atoms come loose. They're also tried every 70 steps while a bond is broken. From 82 fs on, up to 32 more trials come every four steps while a recoil of B, C, N, O, S, Se, Mo or W that has been torn from its bonds has no moment, or has come back with a high spin (when a lower one is tried), and up to 20 of them every ten steps while a bond is broken and there's no spin. A torn recoil counts as loose. If a trial's state is lower, and the atom or group that gains the moment is loose, that gets the difference back as motion, having been pulled back by too high a state. Otherwise the difference is lost. Whatever comes clear of the slab is taken out of the cell, and its energy is corrected for the rest of its way by calculating it and the slab apart. The run ends 60 fs after the last atom had 1 eV or was on its way out, or at a limit of time or steps. It goes on for up to 510 fs after the hardest collision while a halogen, or a projectile heavier than He, is driven in and most of the energy is potential, since it may then rebound. If a bond has changed, an atom other than H is over 2 Å from its place, or the slab has gained or lost an atom, it's then relaxed with its back held, which is a sudden quench. Any fall to another spin state that VASP made by itself, between trials, counts in the total's error.", "surface": "The slab was cut from a glass that learned NEP potentials quenched from the melt, and that r²SCAN+rVV10 relaxed to zero stress. Its lower part is held, and the cut bonds there are capped with H. The learned PET-MAD-S 1.6 annealed both the glass and the slab's top, and r²SCAN+rVV10 then chose among several forms. This is one patch of 1.2 nm² of one glass, whose sites differ from each other and from other patches'. Its top has tetrahedra that share an edge, which may be unusually reactive. All that, and any count in its name, describes the surface as it was first made. A further search with nothing added, on learned potentials and then in DFT, found a rearranged form, which is the start here. Its energy against the first, in eV a cell, is -0.89 in r²SCAN+rVV10, -1.07 in RPBE and -0.80 in rev-vdW-DF2. Back bonds broken: 3 Si–N. New ones: 2 Si–N. It has 2 more NH and 1 fewer NH₂. Pairs of tetrahedra that share an edge, which may be unusually reactive: 6, against 5 at first. A real surface needn't have this form. For this impact it was repeated sideways, to 2 times the area. The cell is Si₆₂N₉₂H₅₆, over 233 Å², and 10.2 Å thick. Here only 54 atoms count as its back, and the rest are free.", "known_errors": "This is one trajectory, and no yield or mean. The first collision changes smoothly with the aim and the energy, but what leaves and what damage stays can change wholly with a shift of a few tenths of an Å, as a real surface's vibrations would bring. The surface is undamaged, where one under a plasma is soon disordered. The electrons stay in their ground state, so an ion's neutralisation energy and any heating of the electrons are left out. Along the part of its path that lies no more than 1 Å outside the slab, Lindhard and Scharff's formula puts the projectile's loss to them at 1.4 eV (6% of its energy), which is only a rough guide for so slow an atom, and ignores the slab's gap, which should lessen it. A real atom needs spin–orbit coupling to change its total spin, and so may well keep it through a collision in which this one loses it. The usual cells' sizes and frictions were tested with the learned potential NEP89 and a ZBL repulsion, on 780 impacts of Ar at 25 to 75 eV on 13 surfaces, against cells of about 800 to 1,500 atoms, which for the amorphous ones were wider but no deeper. The projectile's fate was the same in 97%, and the energy that it kept differed by a mean 0.4% of the impact's. Where either cell lost an atom off its top, both lost as many in about 70%. The counts of broken bonds differed by 28% of their mean. This sort of impact hasn't been checked against measurements.", "doubts": ["Some of these results are doubtful; see the notes after them."], "depths": "Depths count down from the host's top, which is the highest atom of its own elements in the slab at rest, outside any loose molecule, and are negative above that. Bonds are judged by distance.", "first_atoms_near_the_line_of_flight_in_r²SCAN": [{"atom": "H", "depth_Å": -0.73, "off_the_line_by_Å": 0.6, "bonded_to": "1 N", "its_shortest_bond_Å": 1.01, "Bader_charge_e": 0.49}, {"atom": "N", "depth_Å": 0.0, "off_the_line_by_Å": 0.66, "bonded_to": "1 Si and 2 H", "its_shortest_bond_Å": 1.01, "Bader_charge_e": -1.77}, {"atom": "H", "depth_Å": -0.02, "off_the_line_by_Å": 1.68, "bonded_to": "1 N", "its_shortest_bond_Å": 1.02, "Bader_charge_e": 0.53}, {"atom": "Si", "depth_Å": 1.51, "off_the_line_by_Å": 0.1, "bonded_to": "4 N", "its_shortest_bond_Å": 1.69, "Bader_charge_e": 3.07}], "the_hardest_collision": {"about": "The step with the greatest force on the projectile, before anything had left. Its potential energy counts from the slab at rest and the projectile far away, and is a single point in each method on r²SCAN's structures.", "fs": 18.0, "depth_Å": -0.54, "nearest_atom": "N", "distance_Å": 1.04, "r²SCAN_force_eV_per_Å": 36.4, "the_projectile's_kinetic_energy_eV": 15.17, "potential_energy_eV": {"r²SCAN": 4.8, "r²SCAN+rVV10": 4.74, "PBEsol": 3.79, "RPBE": 4.79}, "the_methods'_spread": "1.01 eV, which is 4% of the impact's energy"}, "afterwards": {"about": "The slab was relaxed in r²SCAN to forces of 0.07 eV/Å, which can leave a few tenths of an eV of strain. The lasting energy is that of this slab, and of each atom or group that was taken out, relaxed and at rest, over the untouched slab's and the free projectile's. The other methods' are single points on r²SCAN's structures.", "lasting_energy_eV (negative is downhill)": {"r²SCAN": 2.1, "r²SCAN+rVV10": 2.06, "PBEsol": 1.5, "RPBE": 1.67}, "methods_on_its_sign": "they agree", "starting_places_with_no_like_atom_within_1_Å": "2 N and 6 H", "net_moment_before_and_after_μB": [0.0, 1.0], "the_projectile's_place": "-2.23 -3.85 -1.35", "the_furthest_moves_of_over_1_Å": ["H from 1.14 1.23 0.02 to -0.75 -0.43 0.60", "H from 4.27 2.47 0.19 to 3.82 4.13 -0.30", "H from 1.62 4.81 -1.13 to 0.18 4.84 -1.65", "H from 3.62 3.94 -0.24 to 3.91 2.54 0.22", "N from 0.42 0.51 0.00 to -0.97 0.24 -0.13", "N from -1.15 -1.44 -1.40 to -1.68 -2.68 -1.52", "H from -2.51 2.29 -3.80 to -2.39 2.63 -2.65", "H from 0.36 3.77 -1.36 to 1.46 4.00 -0.96", "H from -2.31 -0.06 -2.60 to -3.03 -0.48 -1.77", "H from -1.00 2.10 -2.11 to -0.04 2.46 -2.05"]}, "starting_structure": {"about": "36 atoms at and beneath the first contact, relaxed in r²SCAN. All places are in Cartesian Å, with x and y from the aim, and z from the host's top. The line of flight crosses x = y = 0 at z = -1.51.", "cell": [[-10.136, 10.854, 0.0], [-11.321, -10.854, 0.0], [0.0, 0.0, 24.2]], "r²SCAN_gap_on_these_k-points_eV": 4.22, "atoms": ["H 0.58 -0.17 0.73", "H 4.27 2.47 0.19", "H 1.14 1.23 0.02", "N 0.42 0.51 0.00", "N 3.70 2.96 -0.50", "H 3.55 -1.72 -0.78", "H -2.10 -1.49 -1.05", "H 1.62 4.81 -1.13", "H 3.09 -3.88 -1.33", "H 0.36 3.77 -1.36", "N -1.15 -1.44 -1.40", "N 3.35 -1.00 -1.45", "Si -0.09 -0.03 -1.51", "N 0.96 4.46 -1.81", "H -1.00 2.10 -2.11", "H 0.01 -4.49 -2.41", "N -0.42 1.36 -2.50", "Si 4.49 -0.31 -2.51", "H -2.31 -0.06 -2.60", "N 0.77 -0.95 -2.66", "N -3.27 -0.33 -2.77", "Si -0.45 -2.13 -2.84", "Si 2.36 -1.18 -2.88", "N 0.24 -3.67 -2.98", "N -3.28 2.45 -3.13", "Si -4.21 1.06 -3.14", "N 2.73 2.57 -3.15", "N 2.74 -2.64 -3.67", "N 3.28 0.00 -3.70", "H -2.51 2.29 -3.80", "Si -0.05 1.66 -4.17", "N 0.32 3.39 -4.32", "N -1.26 -1.92 -4.34", "Si 2.73 1.42 -4.47", "N 1.21 0.83 -5.03", "N -1.38 1.14 -5.14"]}, "notes_on_the_results": {"doubts": ["The run reached its limit of steps at 333 fs, so more might yet have happened."]}, "run_times": ["r²SCAN relaxation in VASP (210 atoms): 3,428 s on 32 vCPUs (Intel Xeon).", "single points of a free atom or molecule in VASP, in several spin states (r²SCAN), 2 runs (1 atoms): 30 to 85 s each on 16 vCPUs (AMD EPYC).", "a leg of a r²SCAN trajectory in VASP, 14 runs (211 atoms): 4,154 to 12,009 s each on 32 vCPUs (AMD EPYC, Intel Xeon).", "single points in VASP (r²SCAN, r²SCAN+rVV10, PBEsol, RPBE), 3 runs (210 to 211 atoms): 425 to 974 s each on 32 vCPUs (AMD EPYC, Intel Xeon).", "single points of a free atom or molecule in VASP, in several spin states (r²SCAN, r²SCAN+rVV10, PBEsol, RPBE), 2 runs (1 atoms): 65 to 234 s each on 16 vCPUs (AMD EPYC).", "r²SCAN relaxation in VASP, after an impact, 2 runs (210 atoms): 2,149 to 9,253 s each on 32 vCPUs (AMD EPYC, Intel Xeon).", "r²SCAN single point in VASP, with Bader's charges by critic2 (210 atoms): 296 s on 32 vCPUs (AMD EPYC)."]}